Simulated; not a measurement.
{"formula": "Ca2Mn2Si3O12", "space_group": "I4_1/acd", "property": "magnetic ground state among collinear orders", "method": {"name": "r²SCAN+U (U = 1.7 eV on Mn)", "program": "dft", "known_error": "On oxides and halides with a U in our tests, it told rightly whether a magnet has a net moment or is an antiferromagnet in 158 of 184, missed measured ordered moments by 0.3 μB on average, and gave an order to 10 of 11 that really have none. Its competing phases and elements may have used any of our builds. Put on one zero, their energies agreed within 0.13 meV per atom in nine of ten, but about one magnetic run in fifty ended in another state."}, "notes": ["The moments are spins alone, and a site's is that within a sphere whose radius is about 0.4 of its atom's shortest bond.", "In our tests on oxides, the gap in r²SCAN with a U missed measured ones by 0.5 eV on average, and was about as often too wide as too narrow."], "caution": "Some of these results are doubtful; see the notes after them.", "values": {"magnetic_order": "antiferromagnetic", "kind_of_order_is_decided_in_this_method": true, "net_moment_μB_per_formula_unit": 0.0, "site_moments_μB": {"Mn": [2.62, -2.62]}, "list_of_orders": [{"order": "the ground state's order (spins opposed in all of the Mn–Mn pairs at 5.11 Å and none at 5.86 Å)", "energy_meV_per_magnetic_atom": -2.3}, {"order": "spins opposed in 3/4 of the Mn–Mn pairs at 5.11 Å and 1/4 at 5.86 Å", "energy_meV_per_magnetic_atom": -0.8}, {"order": "spins opposed in half of the Mn–Mn pairs at 5.11 Å and none at 5.86 Å", "energy_meV_per_magnetic_atom": -0.4}, {"order": "parallel spins", "energy_meV_per_magnetic_atom": 0}]}, "structure": {"origin_choice": 2, "cell": {"a": 11.857, "c": 11.713}, "sites": [["Ca", "16e", 0.1195, 0, 0.25], ["Mn", "16c", 0, 0, 0], ["Si", "8a", 0, 0.25, 0.375], ["Si", "16e", 0.3732, 0, 0.25], ["O", "32g", 0.0413, 0.0417, 0.6503], ["O", "32g", 0.0466, 0.1485, 0.9589], ["O", "32g", 0.152, 0.0349, 0.4543]], "relaxed_in": "r²SCAN+U (U = 1.7 eV on Mn)", "starting_structure": "a calculated one from the Materials Project"}, "ground_state": {"method": "r²SCAN+U", "program": "dft", "energy_above_hull_meV_per_atom": 73}, "notes_on_the_results": {"notes": ["By their coarse meshes of k-points, the list's energies can be several meV off.", "Spins are opposed in all of the Mn–Mn pairs at 5.11 Å and in none at 5.86 Å. The spins form alternating (100) layers, 3.0 Å apart.", "This is the lowest state found from 32 collinear starts. The list's distances and energies, per Mn, are from rougher runs with fewer k-points, on the structure relaxed from parallel spins. With the full k-points, and relaxed only where that promised a gain, this state lies 2.2 meV per Mn below parallel spins. Relaxing this order promised next to no gain, so its structure is the one to which the parallel start relaxed. The list leaves out further states, from 0.0 up."]}}